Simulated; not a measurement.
{"material": "amorphous Zn₆₂Ga₁₇Si₁₂In₉ oxide", "family": "amorphous oxide semiconductors", "design": {"base": "Zn", "second": "Ga", "second_percent": 17, "third": "Si", "third_percent": 12, "fourth": "In", "fourth_percent": 9}, "nominal_atomic_percent": {"Ga": 7.56, "In": 4.0, "O": 55.56, "Si": 5.33, "Zn": 27.56}, "method": "One cell of this glass, which learned potentials quenched from the melt and DFT then relaxed. One cell's values scatter about the glass's. Springs kept the hot anions from pairing. So fast a quench leaves more disorder than a real glass has, and the composition may really crystallise or unmix. VASP then calculated the cells in r²SCAN+rVV10 at one k-point, without spin. A cell counts as relaxed if no force is over 0.15 eV/Å. A learned potential proposes how the ions follow a strain or a field, and directions in which it slides are pinned. That can leave one cell's modulus a fifth too high. The moduli are Voigt's averages, an upper bound. Neighbours are counted within 1.32 times the cation's usual distance to its three nearest anions, and their means are over the cations. The mean bond length averages each kind of bond's median. The formation energy is from the elements' crystals and molecules, whose runs had their own cutoff and k-meshes, with no correction. The electrons' responses are plain r²SCAN's. ε∞ is from our DFT code, by perturbation theory on a 3×3×3 mesh, with the cells as VASP had relaxed them. The ions' part of κ is VASP's, with Born charges from a finite field at one k-point. The spectrum is VASP's, of independent electrons on a 3×3×3 mesh, with the empty bands raised by HSE06's shift. Tauc's line is fitted where α is 30,000 to 200,000 per cm, and no gap is given where it ends well below the cells' lowest transitions. The index is at 633 nm, from our DFT code's ε∞, with that spectrum's dispersion.", "check_against_measurements": {"summary": "Against measurements on dense films and bulk glasses of oxides and oxynitrides, this method's mean error, and its root-mean-square error in a change, were: density 1% low and 5% (45 cases); Young's modulus 18% low and 21% (29 cases); index 1% high and 3% (34 cases); dielectric constant κ 3% low and 37% (76 cases); Tauc gap 13% low and 23% (31 cases, and 1 with no value). Over amorphous materials of all sorts, they were 1% high and 2% for 50 bond lengths, and 1% high and 13% for 53 coordination numbers. No formation energy or thermal conductivity was compared. Those cases had ε∞ from VASP's finite field at one k-point, so the index and κ with our DFT code's ε∞ haven't been compared with measurements.", "properties": {"density": {"bar": "met", "least_change_taken_as_resolved": "12%"}, "Young's modulus": {"bar": "missed, with an error in a change of 21% (23% among films), against a bar of 11% and 64% for predicting no change", "least_change_taken_as_resolved": "26%"}, "refractive index": {"bar": "missed, with an error in a change of 4.1% among films, against a bar of 3.5% and 19% for predicting no change", "least_change_taken_as_resolved": "7%"}, "dielectric constant κ": {"bar": "missed, with an error in a change of 37% (45% among films), against a bar of 15% and 90% for predicting no change", "least_change_taken_as_resolved": "57%"}, "mean bond length": {"bar": "missed, with an error in a change of 2.7% among films, against a bar of 2% and 22% for predicting no change", "least_change_taken_as_resolved": "4%"}, "mean coordination number": {"bar": "missed, with an error in a change of 13% (15% among films), against a bar of 10% and 69% for predicting no change", "least_change_taken_as_resolved": "17%"}}}, "atoms_in_the_cell": {"Ga": 6, "In": 4, "O": 54, "Si": 6, "Zn": 27}, "density_g_per_cm3": 5.157, "youngs_modulus_gpa": 87.112, "mean_coordination": 4.256, "mean_bond_length_angstrom": 1.936, "formation_energy_ev_per_atom": -1.908, "static_dielectric_constant": 13.615, "refractive_index": 1.953, "bulk_modulus_gpa": 94.996, "shear_modulus_gpa": 32.332, "electronic_dielectric_constant": 3.672, "hse06_gap_between_levels_at_gamma_ev": 2.931, "failures": [], "structure_from_the_learned_potential": {"cubic_cell_side_angstrom": 10.624, "positions_angstrom": {"Ga": [[6.724, 4.279, 5.444], [0.567, 9.198, 4.199], [4.919, 2.099, 7.088], [7.722, 5.68, 3.048], [4.946, 9.73, 6.848], [10.1, 7.777, 2.129]], "In": [[8.572, 3.29, 10.335], [2.917, 3.488, 9.756], [0.548, 1.134, 10.073], [8.317, 2.157, 2.653]], "O": [[1.343, 4.335, 7.424], [4.274, 9.206, 2.49], [5.337, 8.402, 10.123], [1.006, 3.327, 0.06], [10.215, 8.228, 0.331], [0.993, 5.361, 1.85], [1.657, 10.477, 3.582], [8.104, 10.096, 9.087], [2.71, 8.297, 10.602], [0.754, 8.811, 5.946], [7.216, 4.924, 7.113], [9.532, 8.986, 3.429], [8.993, 6.355, 1.883], [3.958, 1.804, 3.287], [3.394, 9.572, 7.813], [3.387, 1.621, 6.213], [6.314, 8.373, 4.045], [7.779, 3.933, 3.878], [3.815, 7.561, 4.561], [1.112, 6.962, 7.779], [3.894, 3.317, 0.997], [9.629, 2.094, 8.97], [1.278, 2.879, 2.67], [3.281, 5.972, 6.581], [4.391, 3.425, 8.218], [0.462, 9.974, 8.722], [2.134, 1.73, 8.779], [9.666, 3.199, 6.122], [5.797, 0.574, 7.604], [7.438, 8.914, 1.341], [9.755, 1.45, 4.07], [6.229, 5.877, 2.062], [2.775, 5.587, 9.217], [7.817, 7.147, 9.596], [3.041, 5.096, 4.085], [4.773, 0.458, 0.19], [8.167, 6.255, 4.757], [0.312, 6.221, 5.315], [6.962, 0.651, 3.103], [6.954, 2.711, 9.01], [5.458, 5.502, 10.123], [0.796, 1.204, 6.155], [9.386, 4.962, 9.261], [4.55, 10.053, 5.011], [9.563, 3.598, 1.587], [9.659, 0.808, 1.105], [6.132, 8.342, 7.046], [1.208, 7.917, 2.902], [5.963, 2.637, 5.638], [9.325, 7.667, 7.08], [8.881, 0.6, 6.5], [5.486, 5.631, 5.114], [1.899, 0.354, 0.956], [6.968, 2.868, 1.069]], "Si": [[0.181, 7.382, 6.466], [9.899, 1.596, 5.686], [2.177, 5.697, 7.727], [0.572, 3.846, 1.552], [3.934, 6.016, 5.089], [4.754, 8.769, 3.974]], "Zn": [[7.767, 1.173, 8.046], [9.458, 4.875, 5.227], [5.986, 4.496, 8.578], [10.202, 3.676, 8.006], [2.918, 0.769, 4.615], [9.379, 6.441, 10.531], [6.847, 7.308, 5.635], [0.522, 1.029, 2.485], [8.808, 9.827, 0.282], [8.307, 6.2, 8.011], [9.444, 9.676, 7.679], [5.637, 1.433, 4.155], [5.576, 4.344, 1.092], [6.82, 8.66, 8.842], [3.517, 1.315, 1.443], [1.074, 8.437, 9.681], [1.433, 6.075, 3.56], [2.403, 9.174, 1.751], [5.966, 1.785, 10.327], [7.697, 9.511, 3.229], [3.843, 9.722, 9.672], [4.026, 6.868, 10.061], [3.135, 3.538, 2.941], [6.634, 7.044, 0.534], [1.971, 2.608, 6.959], [1.838, 0.012, 7.445], [5.688, 9.621, 1.144]]}}, "structure_relaxed_by_dft": {"cubic_cell_side_angstrom": 10.578, "positions_angstrom": {"Ga": [[6.683, 4.195, 5.43], [0.576, 9.167, 4.176], [4.898, 2.051, 7.121], [7.652, 5.666, 3.031], [4.922, 9.643, 6.824], [10.087, 7.689, 2.116]], "In": [[8.537, 3.277, 10.272], [2.899, 3.479, 9.731], [0.542, 1.113, 10.019], [8.25, 2.143, 2.619]], "O": [[1.341, 4.325, 7.369], [4.259, 9.17, 2.467], [5.311, 8.388, 10.086], [0.993, 3.32, 0.077], [10.202, 8.185, 0.322], [0.955, 5.387, 1.843], [1.66, 10.452, 3.56], [8.08, 10.072, 9.053], [2.696, 8.255, 10.547], [0.788, 8.797, 5.936], [7.209, 4.9, 7.061], [9.506, 8.93, 3.398], [8.907, 6.321, 1.834], [3.953, 1.8, 3.292], [3.356, 9.465, 7.768], [3.368, 1.538, 6.243], [6.309, 8.31, 4.01], [7.708, 3.909, 3.853], [3.808, 7.537, 4.554], [1.101, 6.948, 7.776], [3.863, 3.311, 1.014], [9.588, 2.08, 8.913], [1.247, 2.91, 2.698], [3.29, 5.978, 6.584], [4.347, 3.437, 8.172], [0.465, 9.928, 8.673], [2.14, 1.72, 8.76], [9.593, 3.19, 6.066], [5.762, 0.516, 7.644], [7.411, 8.868, 1.319], [9.687, 1.431, 4.023], [6.13, 5.893, 2.082], [2.744, 5.566, 9.207], [7.779, 7.117, 9.539], [3.036, 5.059, 4.1], [4.731, 0.475, 0.182], [8.203, 6.281, 4.693], [0.346, 6.194, 5.311], [6.905, 0.623, 3.043], [6.907, 2.713, 8.946], [5.437, 5.485, 10.076], [0.781, 1.218, 6.114], [9.361, 4.941, 9.203], [4.582, 10.022, 4.978], [9.494, 3.601, 1.586], [9.597, 0.829, 1.088], [6.115, 8.258, 7.02], [1.234, 7.879, 2.903], [5.95, 2.547, 5.659], [9.284, 7.654, 7.034], [8.815, 0.586, 6.444], [5.479, 5.582, 5.095], [1.873, 0.363, 0.953], [6.923, 2.876, 1.048]], "Si": [[0.195, 7.369, 6.441], [9.835, 1.589, 5.637], [2.171, 5.681, 7.709], [0.545, 3.859, 1.557], [3.933, 5.995, 5.086], [4.754, 8.727, 3.943]], "Zn": [[7.729, 1.177, 8.004], [9.413, 4.868, 5.184], [5.954, 4.513, 8.519], [10.155, 3.657, 7.939], [2.899, 0.779, 4.605], [9.349, 6.422, 10.456], [6.86, 7.26, 5.61], [0.513, 1.045, 2.469], [8.795, 9.768, 0.276], [8.281, 6.185, 7.957], [9.397, 9.643, 7.643], [5.609, 1.331, 4.189], [5.536, 4.347, 1.104], [6.789, 8.646, 8.819], [3.494, 1.305, 1.46], [1.081, 8.346, 9.574], [1.449, 6.045, 3.567], [2.387, 9.13, 1.728], [5.918, 1.803, 10.282], [7.69, 9.457, 3.207], [3.812, 9.694, 9.625], [4.02, 6.852, 10.025], [3.128, 3.519, 2.945], [6.617, 7.042, 0.551], [1.975, 2.593, 6.942], [1.828, 10.559, 7.369], [5.679, 9.624, 1.144]]}}, "run_times": ["r²SCAN response to a field in our DFT code, 4 runs (97 to 101 atoms): 25 to 28 s each on one H100."]}